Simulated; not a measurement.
{"material": "amorphous La₀.₆Al₀.₄O₁.₅ on SiGe", "family": "amorphous insulators on silicon, germanium and other cubic channels", "design": {"channel": "SiGe", "host": "La", "guest": "Al", "share": 0.4, "nitrogen": 0}, "what": "one cell of amorphous La₀.₆Al₀.₄O₁.₅", "formula": "Al16La24O60", "method": "Quenched from the melt with the learned potential PET-MAD, which also gave the vibrations, and relaxed with its cell in r²SCAN (our DFT code). The gap with vibrations is from one snapshot, so its difference from the gap at rest is noisy. A gap is at Γ. It passes over one filled level for every 20 anions, and up to as many empty ones that are spread over fewer than ten atoms. The optical permittivity is from r²SCAN in VASP.", "check_against_measurements": {"summary": "This method failed its check, against internal photoemission from one group on 12 channels and photoemission from seven groups on silicon. Between channels, a change in the insulator's conduction edge over the channel's valence edge was 0.68 eV off (root mean square), where 0.5 was allowed and predicting no change gives 0.70. A change of insulator was 0.69 eV off for electrons, against 0.64, and 0.87 for holes, against 0.92. Without silica, both were about twice as far off as predicting no change. Against internal photoemission, the conduction edges of insulators other than silica lay 0.5 eV too low on silicon, on average, and 0.5 eV too high on germanium. Barriers for holes were 0.7 eV too high on average, and Al₂O₃'s and HfO₂'s on silicon 0.9 to 2.3 eV too high. Nine of the alloy channels weren't compared, SiGe among them. The channel's gap, which the barrier for electrons subtracts, is unchecked, as are the density, the permittivity and the bonds.", "properties": {}}, "caveats": ["By our own rule, a cell is partly crystallised if its cations' strongest Bragg peak is over half a perfect crystal's. Glassy ones have 0.15 to 0.4 of it, and some lie between.", "The hybrid's gaps of these glasses can miss those of real films by about 2 eV either way. Silica's is 9.9 eV against a measured 8.9 (Afanas'ev and Stesmans, 2000)."], "quench_ps": 13.8, "partly_crystallised": false, "density_g_cm3": 5.002, "optical_permittivity_zz": 3.471, "gap_ev": {"r2scan": 3.957, "hse06": 4.967, "dielectric_dependent_pbe0": 6.034, "dielectric_dependent_pbe0_with_vibrations": 5.939}, "cations": {"Al": {"anions_around": 4.125, "median_bond_angstrom": 1.767}, "La": {"anions_around": 6.833, "median_bond_angstrom": 2.504}}, "largest_force_left_ev_angstrom": 0.023, "structure_from_learned_potential": {"lattice_angstrom": [[11.561, 0.0, 0.0], [0.0, 11.561, 0.0], [0.0, 0.0, 11.561]], "sites_fractional": [["La", 0.1235, 0.2363, 0.2213], ["La", 0.286, 0.3404, 0.799], ["O", 0.2499, 0.4538, 0.5763], ["Al", 0.6364, 0.1218, 0.7019], ["Al", 0.7748, 0.4994, 0.928], ["O", 0.0637, 0.0787, 0.3553], ["La", 0.5905, 0.8428, 0.7355], ["Al", 0.2039, 0.9916, 0.1192], ["O", 0.1756, 0.4678, 0.9375], ["O", 0.5562, 0.3881, 0.3096], ["La", 0.3326, 0.7495, 0.1835], ["O", 0.0064, 0.4138, 0.6055], ["La", 0.3853, 0.6314, 0.6096], ["Al", 0.8912, 0.3656, 0.1296], ["O", 0.4626, 0.9219, 0.2454], ["O", 0.2893, 0.9948, 0.4104], ["O", 0.1643, 0.8922, 0.2287], ["La", 0.4479, 0.2881, 0.146], ["O", 0.094, 0.2505, 0.7586], ["O", 0.7449, 0.2028, 0.3587], ["Al", 0.1165, 0.5168, 0.6119], ["La", 0.4273, 0.047, 0.9272], ["La", 0.9326, 0.6972, 0.7835], ["O", 0.3713, 0.6367, 0.3537], ["O", 0.2958, 0.1018, 0.1791], ["O", 0.5194, 0.515, 0.52], ["O", 0.9119, 0.7454, 0.5865], ["O", 0.8676, 0.8198, 0.1684], ["La", 0.9116, 0.4674, 0.4267], ["O", 0.0825, 0.8509, 0.4562], ["La", 0.9362, 0.9692, 0.5711], ["O", 0.8318, 0.5106, 0.785], ["Al", 0.8219, 0.7923, 0.3152], ["O", 0.9139, 0.2172, 0.1523], ["Al", 0.3782, 0.0394, 0.2947], ["La", 0.6473, 0.4724, 0.6732], ["La", 0.6712, 0.8113, 0.0839], ["La", 0.9804, 0.6614, 0.1128], ["O", 0.796, 0.6341, 0.9979], ["Al", 0.1501, 0.9522, 0.3696], ["O", 0.1111, 0.6107, 0.7295], ["O", 0.7409, 0.0047, 0.6974], ["La", 0.7404, 0.1635, 0.0095], ["La", 0.9212, 0.0213, 0.2079], ["Al", 0.7632, 0.2277, 0.5073], ["La", 0.6336, 0.0101, 0.3407], ["O", 0.6487, 0.2689, 0.1431], ["O", 0.1784, 0.6034, 0.1715], ["O", 0.6299, 0.1691, 0.5579], ["O", 0.5418, 0.1963, 0.9663], ["O", 0.5593, 0.6426, 0.7392], ["O", 0.9461, 0.905, 0.7795], ["O", 0.4809, 0.1434, 0.3347], ["O", 0.3152, 0.1971, 0.612], ["O", 0.0578, 0.6792, 0.9378], ["O", 0.805, 0.4216, 0.2471], ["O", 0.8375, 0.3743, 0.9878], ["La", 0.907, 0.3063, 0.7552], ["Al", 0.552, 0.321, 0.8709], ["O", 0.0234, 0.4398, 0.1318], ["O", 0.4891, 0.3498, 0.7305], ["La", 0.4724, 0.5862, 0.927], ["O", 0.278, 0.158, 0.8951], ["O", 0.4474, 0.8258, 0.6047], ["O", 0.0564, 0.3554, 0.37], ["O", 0.6815, 0.2371, 0.7951], ["La", 0.5607, 0.591, 0.3274], ["La", 0.322, 0.9924, 0.6193], ["O", 0.5103, 0.0417, 0.7399], ["O", 0.9183, 0.6803, 0.3513], ["O", 0.8903, 0.1791, 0.5749], ["O", 0.8347, 0.9284, 0.383], ["O", 0.0902, 0.5967, 0.4818], ["O", 0.2947, 0.9113, 0.0325], ["O", 0.4735, 0.8261, 0.902], ["O", 0.5115, 0.6629, 0.1277], ["O", 0.6763, 0.7629, 0.2983], ["O", 0.0806, 0.057, 0.0689], ["Al", 0.0074, 0.7228, 0.4716], ["La", 0.1034, 0.063, 0.8433], ["O", 0.2841, 0.2959, 0.3817], ["O", 0.3249, 0.5638, 0.7883], ["O", 0.7154, 0.0088, 0.161], ["O", 0.2576, 0.3796, 0.1603], ["Al", 0.1877, 0.6048, 0.8691], ["O", 0.1159, 0.0419, 0.6264], ["Al", 0.1671, 0.4746, 0.086], ["Al", 0.3185, 0.8243, 0.9092], ["La", 0.1267, 0.233, 0.5399], ["Al", 0.6914, 0.3199, 0.2754], ["O", 0.43, 0.3859, 0.9585], ["O", 0.6342, 0.4532, 0.8945], ["O", 0.2639, 0.9124, 0.8008], ["O", 0.7266, 0.9258, 0.9198], ["Al", 0.8276, 0.9864, 0.8241], ["O", 0.2849, 0.6895, 0.9629], ["O", 0.8927, 0.1172, 0.8682], ["La", 0.2304, 0.4862, 0.3552], ["La", 0.4476, 0.2917, 0.4963], ["O", 0.7613, 0.379, 0.5291]]}, "structure_after_r2scan": {"lattice_angstrom": [[11.745, -0.179, 0.048], [-0.179, 11.56, 0.06], [0.048, 0.06, 11.557]], "sites_fractional": [["La", 0.124, 0.2333, 0.2251], ["La", 0.2823, 0.3462, 0.8027], ["O", 0.2427, 0.4591, 0.5759], ["Al", 0.6347, 0.1303, 0.7113], ["Al", 0.7764, 0.497, 0.9329], ["O", 0.0633, 0.0721, 0.3487], ["La", 0.585, 0.8482, 0.7334], ["Al", 0.2103, 0.9918, 0.1209], ["O", 0.1732, 0.473, 0.9383], ["O", 0.5607, 0.388, 0.2924], ["La", 0.3415, 0.7539, 0.1829], ["O", 0.0079, 0.4129, 0.6048], ["La", 0.3912, 0.629, 0.6043], ["Al", 0.8973, 0.3632, 0.1294], ["O", 0.4613, 0.9294, 0.2455], ["O", 0.2832, 0.9888, 0.4135], ["O", 0.1676, 0.8883, 0.2271], ["La", 0.4391, 0.2878, 0.1528], ["O", 0.0892, 0.2514, 0.7622], ["O", 0.7468, 0.2128, 0.3721], ["Al", 0.1127, 0.5227, 0.6116], ["La", 0.4215, 0.0565, 0.9257], ["La", 0.9273, 0.7064, 0.7878], ["O", 0.3759, 0.6363, 0.3527], ["O", 0.2992, 0.1028, 0.1864], ["O", 0.5256, 0.5091, 0.5165], ["O", 0.9077, 0.746, 0.5899], ["O", 0.8775, 0.8138, 0.1663], ["La", 0.9138, 0.46, 0.4215], ["O", 0.073, 0.85, 0.4534], ["La", 0.9379, 0.9736, 0.5604], ["O", 0.8298, 0.5112, 0.789], ["Al", 0.8209, 0.7902, 0.3112], ["O", 0.9167, 0.2149, 0.1509], ["Al", 0.3775, 0.0382, 0.3045], ["La", 0.6467, 0.473, 0.6778], ["La", 0.6888, 0.7897, 0.0688], ["La", 0.9909, 0.6621, 0.1143], ["O", 0.8083, 0.6244, 0.0092], ["Al", 0.1472, 0.9481, 0.3662], ["O", 0.1056, 0.6126, 0.7303], ["O", 0.7334, 0.014, 0.7102], ["La", 0.7394, 0.1747, 0.0059], ["La", 0.9279, 0.0134, 0.1888], ["Al", 0.7628, 0.2335, 0.519], ["La", 0.6386, 0.0316, 0.2992], ["O", 0.6378, 0.211, 0.1757], ["O", 0.185, 0.604, 0.1728], ["O", 0.6279, 0.1891, 0.5728], ["O", 0.5379, 0.2071, 0.9768], ["O", 0.5577, 0.6442, 0.7349], ["O", 0.9531, 0.9166, 0.762], ["O", 0.4771, 0.1402, 0.3541], ["O", 0.315, 0.2033, 0.6164], ["O", 0.0607, 0.6875, 0.9358], ["O", 0.8024, 0.4122, 0.2385], ["O", 0.836, 0.3704, 0.9908], ["La", 0.9067, 0.3126, 0.7511], ["Al", 0.5462, 0.3304, 0.8814], ["O", 0.0252, 0.4427, 0.1335], ["O", 0.4862, 0.3583, 0.7419], ["La", 0.4652, 0.5896, 0.9229], ["O", 0.275, 0.164, 0.896], ["O", 0.4334, 0.8266, 0.6097], ["O", 0.0595, 0.3521, 0.3702], ["O", 0.6799, 0.2462, 0.8042], ["La", 0.5616, 0.5892, 0.3198], ["La", 0.3186, 0.9945, 0.6211], ["O", 0.5077, 0.0482, 0.7432], ["O", 0.9088, 0.6768, 0.3566], ["O", 0.887, 0.1797, 0.5823], ["O", 0.8274, 0.9304, 0.3701], ["O", 0.0832, 0.5979, 0.4798], ["O", 0.3, 0.9145, 0.0345], ["O", 0.4722, 0.8346, 0.9005], ["O", 0.5098, 0.6621, 0.1205], ["O", 0.6811, 0.75, 0.2834], ["O", 0.0906, 0.0548, 0.0672], ["Al", 0.9985, 0.7204, 0.4738], ["La", 0.0989, 0.0639, 0.8421], ["O", 0.29, 0.302, 0.3796], ["O", 0.3192, 0.5685, 0.785], ["O", 0.7271, 0.9934, 0.1199], ["O", 0.2546, 0.3793, 0.1597], ["Al", 0.1841, 0.6103, 0.8665], ["O", 0.1172, 0.0467, 0.6199], ["Al", 0.1692, 0.4763, 0.0871], ["Al", 0.3193, 0.8298, 0.909], ["La", 0.1314, 0.2388, 0.5448], ["Al", 0.6895, 0.3118, 0.2742], ["O", 0.4248, 0.3912, 0.9661], ["O", 0.6331, 0.4589, 0.9074], ["O", 0.2616, 0.921, 0.8059], ["O", 0.753, 0.8517, 0.8812], ["Al", 0.8288, 0.9723, 0.8204], ["O", 0.2847, 0.6932, 0.9596], ["O", 0.8839, 0.096, 0.8899], ["La", 0.2302, 0.4895, 0.3565], ["La", 0.4497, 0.2915, 0.4984], ["O", 0.7739, 0.3845, 0.5456]]}, "run_times": ["r²SCAN and HSE06 on the channel's crystal in our DFT code (8 atoms): 40 s on 16 vCPUs (AMD EPYC).", "melt, quench and vibrations of the glass with PET-MAD, 6 runs (100 atoms): 806 to 864 s each on 4 vCPUs (Intel Xeon).", "r²SCAN relaxation of the glass in our DFT code, 6 runs (100 atoms): 93 to 363 s each on 16 vCPUs (AMD EPYC, Intel Xeon).", "levels of the glass in our DFT code, once with HSE06 and twice with dielectric-dependent PBE0, 6 runs (100 atoms): 216 to 385 s each on 16 vCPUs (AMD EPYC).", "melt and quench of the insulator on the channel with PET-MAD, 10 runs (224 atoms): 585 to 1,406 s each on 16 vCPUs (AMD EPYC, Intel Xeon).", "r²SCAN relaxation of the stack in our DFT code, 10 runs (224 atoms): 235 to 624 s each on 16 vCPUs (AMD EPYC, Intel Xeon)."]}